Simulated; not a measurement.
{"formula": "Ti2AuN", "space_group": "Cmcm", "property": "Bader charges", "method": {"name": "r²SCAN, with Bader's analysis of the density", "program": "our DFT code", "known_error": "In our tests on over 100 crystals, our DFT code's and VASP's mean charges of an element differed by 0.01 e in the median, and by about 0.3 e at most, in perchlorates, where our DFT code's match a calculation with all the electrons."}, "notes": ["Sites are numbered by element in the order of the structure's list, and are given only where an element's atoms differ by 0.05 e or more.", "A Bader charge is not an oxidation state: in a salt it's usually smaller, and in an alloy it also counts how the atoms share the space.", "Our own script averages the atoms' charges, and gives any maximum of the density on a bond between two like atoms of a non-metal or metalloid to those atoms.", "Electrons between the atoms, as in an electride, count as an atom's unless the density has a maximum there.", "The values leave out spin–orbit coupling."], "values": {"mean_charges_e": {"Ti": 1.54, "Au": -1.14, "N": -1.93}, "charges_of_unlike_sites_e": {"Ti1": 1.57, "Ti2": 1.5}, "mean_basin_volumes_Å3": {"Ti": 9.7, "Au": 22.3, "N": 11.4}}, "structure": {"cell": {"a": 2.998, "b": 16.557, "c": 4.278}, "sites": [["Ti", "4c", 0, 0.1143, 0.25], ["Ti", "4c", 0, 0.2851, 0.25], ["Au", "4c", 0, 0.45, 0.25], ["N", "4c", 0, 0.7003, 0.25]], "relaxed_in": "r²SCAN", "starting_structure": "a calculated one from the Alexandria database"}, "ground_state": {"method": "r²SCAN", "program": "our DFT code", "energy_above_hull_meV_per_atom": 0, "magnetic_order": "none"}, "run_times": {"this_property": ["Our DFT code, r²SCAN single point with Bader charges (8 atoms, 960 k-points): 31 s on 4 vCPUs (AMD EPYC)."]}}